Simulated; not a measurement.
{"formula": "Ba3Lu2O6", "space_group": "I4/mmm", "property": "effective masses", "method": {"name": "r²SCAN without spin–orbit coupling or phonons, as the bare bands' conductivity masses, averaged over each edge's carriers at 300 K", "program": "The DFT code and BoltzTraP2 26.3.1", "known_error": "In our tests against HSE06 with spin–orbit coupling, r²SCAN's mean masses were 8% off for the electrons of 12 semiconductors and 13% off for the holes of nine, which were mostly too light."}, "notes": ["A carrier's mass is the harmonic mean over directions.", "The distance to the next band is the least at one k-point, among the states within 0.1 eV of the edge.", "r²SCAN puts lutetium's filled 4f level too high, so it may form the valence top here or mix into it, where a real crystal's doesn't.", "Values are capped at 50 mₑ. A heavier mass is only rough, and the interpolation's noise can make it far too light.", "Coordinates of k are in the reciprocal axes of the conventional cell.", "The remaining notes are on the crystal's structure and ground state.", "The gap in r²SCAN is typically 20 to 30% too narrow, by our tests."], "caution": "Some of these results are doubtful; see the notes after them.", "values": {"electron_mass_mₑ": 1.1, "electron_masses_by_direction_mₑ": {"in the ab plane": 0.76, "along c": "over 50"}, "electron_density_of_states_mass_mₑ": 2.1, "effective_density_of_conduction_states_at_300_K_per_cm3": 7.6e+19, "conduction_bottom_at": "zone-boundary point k = (0.5, 0.5, 0)", "distance_to_the_next_conduction_band_eV": 2.05, "hole_mass_mₑ": 1.9, "hole_masses_by_direction_mₑ": {"in the ab plane": 1.3, "along c": "over 50"}, "hole_density_of_states_mass_mₑ": 6.8, "effective_density_of_valence_states_at_300_K_per_cm3": 4.4e+20, "valence_top_at": "zone-boundary point k = (0, 0, 1)", "distance_to_the_next_valence_band_eV": 0.0}, "structure": {"cell": {"a": 4.295, "c": 21.444}, "sites": [["Ba", "2a", 0, 0, 0], ["Ba", "4e", 0, 0, 0.1825], ["Lu", "4e", 0, 0, 0.3982], ["O", "4e", 0, 0, 0.3021], ["O", "8g", 0, 0.5, 0.0838]], "relaxed_in": "r²SCAN", "starting_structure": "a calculated one, made by putting other elements into a structure from the Materials Project or the Crystallography Open Database and relaxing it with the learned potential PET-OMat"}, "ground_state": {"method": "r²SCAN", "program": "dft", "energy_above_hull_meV_per_atom": 16, "magnetic_order": "none"}, "notes_on_the_results": {"notes": ["Electrons, whose edge lies at the zone-boundary point k = (0.5, 0.5, 0): 0.76 mₑ in the ab plane and 13000 along c, with a harmonic mean of 1.15. Their density-of-states mass, with all bands and valleys, is 2.10 mₑ. At the edge's own wavevector, the next band lies 2.13 eV higher. Among the states within 0.1 eV of the edge, that vertical distance falls to about 2.05 eV.", "Holes, whose edge lies at the zone-boundary point k = (0, 0, 1): 1.30 mₑ in the ab plane and 170 along c, with a harmonic mean of 1.94. Their density-of-states mass, with all bands and valleys, is 6.80 mₑ. Two bands meet at the edge.", "HSE06 puts the valence top at zone-boundary point k = (0.5, 0.5, 0), so the holes' masses may differ from these."]}, "run_times": {"this_property": ["r²SCAN single point with band energies, 2 runs (11 atoms, 64 k-points): 6 s (bands at 35 k-points) and 6 s (bands at 1 k-point) on 4 vCPUs (AMD EPYC).", "r²SCAN single point with band energies, 5 runs (11 atoms, 64 k-points): from 6 s (bands at 179 k-points) to 18 s (bands at 246 k-points) on 16 vCPUs, summing to 65 s.", "BoltzTraP2, band interpolation and Boltzmann transport (11 atoms, 5 bands, 587 irreducible k-points): 15 s on 4 vCPUs (AMD EPYC).", "Together these used 19 vCPU-minutes."]}}